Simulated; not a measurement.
{"formula": "Ti2CrPd", "space_group": "P4/mmm", "property": "magnetic ground state among collinear orders", "method": {"name": "r²SCAN", "program": "dft", "known_error": "On metals of V to Ni other than oxides and halides in our tests, it told rightly whether a magnet has a net moment or is an antiferromagnet in 82 of 96, made strong magnets' net moments 14% too large on average, and gave moments to 13 of 22 that have no magnetic order. Its competing phases and elements may have used any of our builds. Put on one zero, their energies agreed within 0.13 meV per atom in nine of ten, but about one magnetic run in fifty ended in another state."}, "notes": ["The moments are spins alone, and a site's is that within a sphere whose radius is about 0.4 of its atom's shortest bond.", "Moments that are too large can reverse the polarisation's sign, as they do in iron.", "r²SCAN puts the magnetic metals Cr, Fe and Co too low in energy beside many of their compounds, so one that has been made can seem unstable, most of all where that element is among its competing phases.", "In our tests r²SCAN made most magnetic metals' net moments too large, a few by over half. A weak moment can be several times too large, and even a large one may not be real."], "caution": "Some of these results are doubtful; see the notes after them.", "values": {"magnetic_order": "ferromagnetic", "kind_of_order_is_decided_in_this_method": true, "net_moment_μB_per_formula_unit": 0.32, "magnetisation_T": 0.063, "site_moments_μB": {"Ti": -0.37, "Cr": 1.22}, "spin_polarisation_at_fermi_level_percent": -46, "list_of_orders": [{"order": "parallel spins", "energy_meV_per_magnetic_atom": 0}, {"order": "spins opposed in none of the Cr–Cr pairs at 3.08 Å, none at 4.35 Å and all at 6.21 Å", "energy_meV_per_magnetic_atom": 11.1}, {"order": "spins opposed in 1/4 of the Cr–Cr pairs at 3.08 Å, half at 4.35 Å and none at 6.21 Å (0.7 μB on Cr)", "energy_meV_per_magnetic_atom": 55}, {"order": "no moments", "energy_meV_per_magnetic_atom": 65}]}, "structure": {"cell": {"a": 3.077, "c": 6.211}, "sites": [["Ti", "2g", 0, 0, 0.2321], ["Cr", "1c", 0.5, 0.5, 0], ["Pd", "1d", 0.5, 0.5, 0.5]], "relaxed_in": "r²SCAN", "starting_structure": "a calculated one from the Open Quantum Materials Database"}, "ground_state": {"method": "r²SCAN", "program": "dft", "energy_above_hull_meV_per_atom": 31}, "notes_on_the_results": {"notes": ["By their coarse meshes of k-points, the list's energies can be several meV off.", "The polarisation is averaged over about 0.1 eV, and is negative since it favours the minority spin.", "The opposed moments on Ti are too small to count in the order's name, and over 0.5 μB they would make it ferrimagnetic.", "This is the lowest state found from 14 collinear starts. The list's distances and energies, per Cr, are from rougher runs with fewer k-points, on the structure relaxed from parallel spins. With the two compared states relaxed and with the full k-points, the best other state lies 9.1 meV per Cr higher. The list leaves out further states, from +68 up."]}}